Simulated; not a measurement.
{"formula": "C16H17CuNO4S", "space_group": "P-1", "property": "magnetic ground state among collinear orders", "method": {"name": "r²SCAN+rVV10", "program": "dft", "known_error": "On insulators without a U in our tests, it told rightly whether a magnet has a net moment or is an antiferromagnet in 124 of 135, missed measured ordered moments by 0.4 μB on average, and gave an order to 9 of 22 that really have none. Its competing phases and elements may have used any of our builds. Put on one zero, their energies agreed within 0.13 meV per atom in nine of ten, but about one magnetic run in fifty ended in another state."}, "notes": ["The moments are spins alone, and a site's is that within a sphere whose radius is about 0.4 of its atom's shortest bond.", "A label such as O1 counts that element's sites, in the structure's order.", "r²SCAN binds monovalent Cu in oxides too weakly against divalent Cu and the metal, by about 0.1 eV for each Cu atom in our test against measurement. So it makes Cu₂O unstable against CuO and Cu, though the real one is stable.", "Without a U, the gap in r²SCAN+rVV10 of a compound with moments on an open d shell can be several times too narrow."], "caution": "Some of these results are doubtful; see the notes after them.", "structure": {"cell": {"a": 7.66, "b": 7.861, "c": 13.623, "alpha": 102.06, "beta": 102.66, "gamma": 92.96}, "sites": [["N", "2i", 0.145, 0.224, 0.3246], ["H", "2i", 0.0115, 0.0603, 0.9035], ["H", "2i", 0.0033, 0.6525, 0.5779], ["H", "2i", 0.0772, 0.86, 0.4044], ["H", "2i", 0.1401, 0.2532, 0.0639], ["H", "2i", 0.1376, 0.4722, 0.2245], ["H", "2i", 0.2708, 0.2354, 0.7147], ["H", "2i", 0.2864, 0.9972, 0.4381], ["H", "2i", 0.1648, 0.4296, 0.7303], ["H", "2i", 0.2216, 0.7811, 0.2401], ["H", "2i", 0.2443, 0.3495, 0.9227], ["H", "2i", 0.1769, 0.9722, 0.5343], ["H", "2i", 0.3038, 0.0006, 0.8575], ["H", "2i", 0.2993, 0.7926, 0.6897], ["H", "2i", 0.3314, 0.6627, 0.9377], ["H", "2i", 0.3898, 0.4292, 0.8024], ["H", "2i", 0.4064, 0.0254, 0.2742], ["H", "2i", 0.398, 0.2116, 0.223], ["Cu", "2i", 0.3775, 0.3936, 0.4337], ["C", "2i", 0.0155, 0.9719, 0.8317], ["C", "2i", 0.0119, 0.7446, 0.6507], ["C", "2i", 0.1438, 0.111, 0.2355], ["C", "2i", 0.1763, 0.8228, 0.7134], ["C", "2i", 0.1777, 0.9382, 0.8059], ["C", "2i", 0.1822, 0.3901, 0.0717], ["C", "2i", 0.178, 0.5123, 0.1607], ["C", "2i", 0.2036, 0.9033, 0.4617], ["C", "2i", 0.227, 0.6885, 0.1701], ["C", "2i", 0.2393, 0.4444, 0.9921], ["C", "2i", 0.2941, 0.3776, 0.7288], ["C", "2i", 0.28, 0.7434, 0.089], ["C", "2i", 0.2882, 0.62, 1.0002], ["C", "2i", 0.3086, 0.7517, 0.4791], ["C", "2i", 0.3269, 0.0834, 0.2149], ["C", "2i", 0.3632, 0.4267, 0.6421], ["O", "2i", 0.2425, 0.6005, 0.4274], ["O", "2i", 0.2822, 0.3517, 0.5511], ["O", "2i", 0.4584, 0.7873, 0.5447], ["O", "2i", 0.4977, 0.5404, 0.6668], ["S", "2i", 0.3347, 0.9636, 0.0885]], "relaxed_in": "r²SCAN+rVV10", "starting_structure": "a measured one from the Crystallography Open Database"}, "values": {"magnetic_order": "antiferromagnetic", "kind_of_order_is_decided_in_this_method": true, "net_moment_μB_per_formula_unit": 0.0, "site_moments_μB": {"Cu": [0.67, -0.67], "O1": [0.05, -0.05], "O2": [0.05, -0.05], "O3": [0.06, -0.06], "O4": [0.05, -0.05]}, "list_of_orders": [{"order": "spins opposed in all of the Cu–Cu pairs at 2.54 Å, all at 6.62 Å, all at 7.04 Å and none at 12.13 Å", "energy_meV_per_magnetic_atom": -24}, {"order": "spins opposed in all of the Cu–Cu pairs at 2.54 Å, none at 6.62 Å, all at 7.04 Å and none at 12.13 Å", "energy_meV_per_magnetic_atom": -24}, {"order": "spins opposed in all of the Cu–Cu pairs at 2.54 Å, all at 6.62 Å, none at 7.04 Å and none at 12.13 Å", "energy_meV_per_magnetic_atom": -24}, {"order": "the ground state's order (spins opposed in all of the Cu–Cu pairs at 2.54 Å, all at 6.62 Å, all at 7.04 Å and all at 12.13 Å)", "energy_meV_per_magnetic_atom": -24}, {"order": "parallel spins", "energy_meV_per_magnetic_atom": 0}]}, "ground_state": {"method": "r²SCAN+rVV10", "program": "dft", "energy_above_hull_meV_per_atom": 182}, "notes_on_the_results": {"notes": ["By their coarse meshes of k-points, the list's energies can be several meV off.", "Some of its opposed spins lie within one molecule or ion, so they may only be paired there, with no long-range order.", "Its volume ends 5% smaller than in the measured structure from which it began. The calculation leaves out thermal and zero-point expansion.", "Spins are opposed in all of the Cu–Cu pairs at 2.55 Å. The spins form alternating (110) layers, 2.3 to 2.8 Å apart.", "This is the lowest state found from 17 collinear starts. The list's distances and energies, per Cu, are from rougher runs with fewer k-points, on the structure relaxed from parallel spins. With the two compared states relaxed and with the full k-points, this state lies 24 meV per Cu below parallel spins. The list leaves out further states, from −24 up."]}}